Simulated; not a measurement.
{"formula": "Pd3AgAu3", "space_group": "P6_3/m", "property": "orbital make-up of the electronic states", "method": {"name": "r²SCAN, with Löwdin's projections of the states", "program": "our DFT code", "known_error": "In our tests on 61 crystals, our DFT code and VASP agreed within 0.05 eV on a centre and 1 point on a share nine times in ten, but another choice of orbitals often changes a share by 10 to 60% of itself, and typically moves a centre by 0.1 eV, or by 0.3 for an early metal's d and 0.7 for a metal's p."}, "notes": ["Our DFT code projects the states on free atoms' orbitals, made orthogonal by Löwdin's method, and our own script averages over energy, so counts and shares are approximate.", "A shell's centre is the mean energy of the middle 80% of its filled states, over all its element's atoms, and its marks are the means around their 10% and 90% points. Its count includes its share of the bonds, so a formally empty shell has one too.", "Energies are from the Fermi level, and states are counted down to −12 eV. A shell may have gaps between its marks, so its centre is a mean and needn't be a level. Weight in a distant band can pull a mark far out, and the centre too.", "Densities of states are of both spins, and are converged to about 5%, except beside narrow peaks and in dips. Those at the Fermi level are averaged over about 0.1 eV, so beside a steep edge they take in its tail.", "The rest of the states lies in shells that aren't named, such as most elements' outer s, or in no orbital, as between the atoms. Most metals' empty p shells aren't projected on, so their neighbours' counts and shares take in part of that weight.", "These states are calculated without spin–orbit coupling, which would split Au 5d."], "values": {"filled_shells": {"Pd 4d": {"electrons_per_atom": 9.5, "centre_eV": -1.92, "lower_mark_eV": -4.4, "upper_mark_eV": -0.5}, "Ag 4d": {"electrons_per_atom": 9.8, "centre_eV": -4.06, "lower_mark_eV": -5.3, "upper_mark_eV": -1.9}, "Au 5d": {"electrons_per_atom": 9.7, "centre_eV": -3.94, "lower_mark_eV": -5.8, "upper_mark_eV": -1.5}}, "states_at_the_fermi_level_per_eV_per_atom": 0.35, "mean_states_per_eV_per_atom_in_ranges_from_the_fermi_level": {"−1.5 to 0 eV": 1.52, "−0.3 to 0 eV": 0.67, "0 to 0.3 eV": 0.26, "0 to 1.5 eV": 0.27}, "shares_at_the_fermi_level_percent": {"Pd 4d": 51, "Au 5d": 12, "Ag 4d": 2, "the rest": 34}, "states_at_the_fermi_level_per_eV_per_atom_of_its_element": {"Pd 4d": 0.42, "Ag 4d": 0.06, "Au 5d": 0.1}}, "structure": {"cell": {"a": 7.497, "c": 4.708}, "sites": [["Pd", "6h", 0.4763, 0.0948, 0.25], ["Ag", "2c", "1/3", "2/3", 0.25], ["Au", "6h", 0.0441, 0.8018, 0.25]], "relaxed_in": "r²SCAN", "starting_structure": "a calculated one from the Alexandria database"}, "ground_state": {"method": "r²SCAN", "program": "our DFT code", "energy_above_hull_meV_per_atom": 37, "magnetic_order": "none"}, "notes_on_the_results": {"notes": ["Within 1.5 eV of the Fermi level the density of states, per eV and atom and averaged over about 0.1 eV, is highest (2.43) at −0.75 eV. It stays above half of that from −1.38 to −0.23 eV. Within 1.5 eV of the Fermi level it is lowest (0.18) at +0.35 eV."]}, "run_times": {"this_property": ["Our DFT code, r²SCAN single point with density of states (14 atoms, 288 k-points, 1,400-point k-mesh for the density of states): 49 s on 16 vCPUs (Intel Xeon)."]}}